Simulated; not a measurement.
{"formula": "AgCuO2", "space_group": "I4_122", "property": "relaxed structure and formation energy", "method": {"name": "r²SCAN", "program": "dft", "known_error": "On oxides and halides in our tests, it missed measured formation enthalpies by 0.07 eV per atom and volumes by 1% on average. Its competing phases and elements may have used any of our builds. Put on one zero, their energies agreed within 0.13 meV per atom in nine of ten, but about one magnetic run in fifty ended in another state."}, "notes": ["A learned potential took the relaxation's first steps, and DFT finished it. No distortion of lower symmetry was looked for, except any that an order of spins or orbitals brings, so the crystal may be unstable against one.", "The hull is built from a list of measured and predicted phases of these elements, in the same method. Most of those were relaxed by a learned potential and then loosely by DFT, which in a few left the potential's cell as it was.", "In our tests the cohesive energies of 22 transition metals missed by 0.4 eV per atom on average, and a compound carries its elements' errors in proportion.", "The formation energy is relative to fcc Ag, fcc Cu and O₂ molecules.", "r²SCAN binds monovalent Cu in oxides too weakly against divalent Cu and the metal, by about 0.1 eV for each Cu atom in our test against measurement. So it makes Cu₂O unstable against CuO and Cu, though the real one is stable.", "Its gap is called direct or indirect in the zone of the magnetic cell, which is twice as large as the crystal's primitive cell and folds its bands.", "r²SCAN can choose the wrong magnetic order, or give one to a crystal that really has none."], "caution": "Some of these results are doubtful; see the notes after them.", "structure": {"cell": {"a": 4.366, "c": 10.516}, "sites": [["Ag", "4a", 0, 0, 0], ["Cu", "4b", 0, 0, 0.5], ["O", "8f", 0.2984, 0.25, 0.125]], "relaxed_in": "r²SCAN", "before_relaxation": {"source": "a calculated one from the Alexandria database", "space_group": "I4_122", "cell": {"a": 4.472, "c": 10.485}, "sites": [["Ag", "4a", 0, 0, 0], ["Cu", "4b", 0, 0, 0.5], ["O", "8f", 0.3025, 0.25, 0.125]]}}, "values": {"formation_energy_eV_per_atom": -0.441, "energy_above_hull_meV_per_atom": 70, "cohesive_energy_eV_per_atom": 3.55, "band_gap_eV": 0.1, "gap_is_direct": false, "least_direct_gap_eV": 0.3, "density_g_per_cm3": 6.74, "volume_Å3_per_atom": 12.53, "magnetic_order": "antiferromagnetic", "kind_of_order_is_decided_in_this_method": true, "net_moment_μB_per_formula_unit": 0.0, "dimensions_of_bonding": 3, "is_polar": false, "nearest_neighbours_Å": {"Cu–O": 1.92, "Ag–O": 2.15}, "neighbours": {"Ag": "4 O at 2.15 Å [AgO₄ square, angles 76 to 105°]", "Cu": "4 O at 1.92 Å [CuO₄ square, angles 87 to 94°]", "O": "2 Cu at 1.92 Å (125° apart) and 2 Ag at 2.15 Å"}, "shortest_distances_of_other_pairs_Å": {"Ag–Cu": 3.09, "Ag–Ag": 3.42, "Cu–Cu": 3.42}, "lowest_mixture_of_other_formulas": [{"formula": "AgO", "space_group": "P2_1/c", "share_of_atoms": 0.5, "formation_energy_eV_per_atom": -0.156, "structure_is_from": "the Materials Project"}, {"formula": "CuO", "space_group": "C2/c", "share_of_atoms": 0.5, "formation_energy_eV_per_atom": -0.771, "structure_is_from": "the Materials Project"}], "energy_above_that_mixture_meV_per_atom": 22}, "measured": ["Measured on CuAgO2 (R-3m): volume 12.39 Å³/atom (diffraction)."], "notes_on_the_results": {"notes": ["Through its 4 O, Ag shares edges with 2 Cu, and corners with 4 Ag (Ag–O–Ag 105°) and 4 Cu. Through its 4 O, Cu shares edges with 2 Ag, and corners with 4 Ag and 4 Cu (Cu–O–Cu 125°).", "The crystal lies 70 meV per atom above another structure of this formula, in space group P6_3/mmc. That structure has a formation energy of −0.511 eV per atom and 11.7 Å³ per atom, and is listed with 8 atoms in its primitive cell. On its own mesh of k-points, that structure's gap is 0.3 eV in r²SCAN (a full calculation may find another magnetic order, and a gap that differs by about 1 eV). The Materials Project or the COD lists a sample in that space group.", "Another structure of this formula, a measured one (COD 1509290) in space group C2/m, lies 42 meV per atom below the crystal.", "In its magnetic order, a distortion strains the crystal by up to 2.5% and shifts atoms by up to 0.04 Å, which is averaged out in the structure that is given.", "Without a U, the gap in r²SCAN of a compound with moments on an open d shell can be several times too narrow."]}, "run_times": {"relaxation_and_ground_state": ["The learned potential PET-MAD, first guess at the structure, which DFT may not use (8 atoms): 14 s on 4 vCPUs (AMD EPYC).", "r²SCAN single point, 16 runs: from 9 s (8 atoms, 200 k-points, light settings) to 98 s (8 atoms, 1,024 k-points, spin-polarised) on 4 vCPUs (Intel Xeon), summing to 13 min.", "r²SCAN single point, 6 runs (16 atoms, spin-polarised): from 15 s (128 k-points, light settings) to 62 s (512 k-points) on 16 vCPUs (Intel Xeon), summing to 2.9 min.", "r²SCAN relaxation, 3 runs (spin-polarised): from 24 s (8 atoms, 400 k-points, 5 steps) to 33 s (16 atoms, 240 k-points, 8 steps) on 16 vCPUs, summing to 81 s.", "r²SCAN single point with band energies, 3 runs (16 atoms, 512 k-points, spin-polarised): from 43 s (bands at 15 k-points) to 1.9 min (bands at 43 k-points) on 16 vCPUs (Intel Xeon), summing to 4.3 min.", "Together these used 3.2 vCPU-hours."]}}